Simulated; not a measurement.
{"material": "amorphous SiO₂/largely crystalline HfO₂ with an oxide layer of 75% Sc and 25% Ga", "family": "dipole layers between amorphous silica and largely crystalline hafnia", "design": {"dopant": "Ga", "codopant": "Sc", "share": 75}, "added_cations_1e14_per_cm2": {"Ga": 1.81, "Sc": 5.44}, "method": "Learned potentials made this structure. NEP89 quenched the two films, and PET-MAD relaxed them, and then, with every mass set to 25 u, melted the middle of the stack at 5000 K, held it at 3200 K for 4.5 ps, cooled it to 1400 K in 9 ps and then to 100 K, and relaxed it. r²SCAN at 500 eV (PAW, Γ point, dipole correction) then relaxed it for up to 12 steps, towards 0.12 eV/Å. Atoms tagged 0 stayed where the potentials put them, and those tagged 2 moved as one body. The undoped stacks' and crystalline oxides' values were calculated beforehand in the DFT code, with the same PAW files. A threshold shift is the vacuum step of a blank, which is the same stack with a layer of HfO₂, less this stack's.", "check_against_measurements": "This method missed its check: for six elements, differences between mean shifts were 0.32 V off, where 0.25 was allowed and predicting no change gives 0.44. That supports a large change's direction, and not its size. The other quantities are unchecked. No measured shift was compared for Ga. Measured with Sc alone, in other stacks: −0.05 V for a whole film of its oxide, with fixed charge taken out (Adachi et al., ECS Transactions 11(4), 157, 2007).", "limits": "There is no silicon channel, gate metal or fixed charge, and the layer was put at the interface by hand. The potentials have no explicit long-range electrostatics. PET-MAD's energies favour large dipoles more than r²SCAN's do, so it probably exaggerates differences between layers. The slab's free faces can set its gap. The melt's height is fixed by an assumed volume for each oxide, which the added thickness mostly repeats.", "note": "This is one small glass. Its step scatters from glass to glass by 0.6 to 1.2 V, depending on the layer, so only the mean of many is a prediction. A state's shares are as the DFT code divides it among the atoms, and another division would give other shares.", "zero_of_the_shifts": "The blank only adds HfO₂ to HfO₂, which should shift nothing, yet its vacuum step lies 0.26 ± 0.05 V from that of the stack with no layer, for an unknown cause. So the zero of these shifts is unsure by about that much, and those from the blank were mostly more negative than the measured ones. This layer's mean shift is negative from the blank and positive from the stack with no layer, so the calculation doesn't show which way it moves a threshold.", "threshold_shift_of_all_cells_V": {"mean": -0.206, "standard_error": 0.065, "cells": 125, "mean_from_the_stack_with_no_layer": 0.062}, "r2SCAN": {"vacuum_step_hafnia_less_silica_eV": -0.682, "slab_gap_eV": 3.897, "highest_filled_state_shares": {"O": 0.93, "Si": 0.0, "Hf": 0.03, "Sc": 0.03, "Ga": 0.0}, "lowest_empty_state_shares": {"O": 0.54, "Si": 0.06, "Hf": 0.06, "Sc": 0.08, "Ga": 0.25}, "threshold_shift_V": -0.489, "largest_force_left_eV_per_angstrom": 0.115, "dopants": {"Ga": {"effective_coordination_number": 3.46, "oxygen_bond_angstrom": 1.797, "share_of_its_oxygens_on_Si": 0.86, "share_of_its_oxygens_on_Hf": 0.14}, "Sc": {"effective_coordination_number": 4.99, "oxygen_bond_angstrom": 2.079, "share_of_its_oxygens_on_Si": 0.3, "share_of_its_oxygens_on_Hf": 0.65}}, "Si_O_Si_bridges": 43, "oxygens_on_one_Si": 10, "O_O_bonds": 0}, "structure_from_the_learned_potentials": {"cell_angstrom": [10.5, 10.5, 29.0], "elements": "O O O O O Si Si O O O O O O O Si O O Si O O O Si Si Si Si O O Si O O O Si O Si O O O O O O O Si O O O Si O Si O O Si Si O O Si O Si O O Si Si O O O Si O Si O O Si O Si Hf Hf Hf Hf Hf O O O O Hf O O Hf O Hf Hf Hf O O O O Hf O Hf O O O O O O O O O O O O O O O Hf Hf O Hf O Hf O O O Hf O Hf O O O O Hf O Hf O Hf Hf Hf O O O O O O O O O Hf O O O Sc Ga O O Ga O O O Sc Sc Sc O O O Sc Sc O", "tags": "11101111001111100001111010001011000001101101100001000001001011000110000121212121212221212211122211122221221121121221221211112211111121221221221111111111111111111111", "positions_angstrom": [[4.722, 0.071, 12.192], [2.562, 8.134, 10.941], [1.999, 4.596, 10.375], [6.349, 4.383, 5.98], [6.738, 8.88, 9.574], [2.4, 7.49, 12.422], [1.422, 4.788, 11.936], [3.8, 6.795, 12.904], [3.03, 7.819, 6.332], [0.044, 4.913, 8.71], [10.349, 0.426, 10.139], [8.125, 4.857, 11.171], [7.869, 0.394, 10.622], [5.575, 5.361, 11.63], [3.618, 0.972, 11.312], [4.617, 9.996, 6.501], [5.6, 1.878, 5.986], [1.66, 4.864, 8.767], [2.139, 3.711, 7.734], [1.266, 6.375, 12.21], [6.239, 6.791, 13.858], [6.662, 5.014, 10.467], [2.523, 9.108, 9.657], [7.954, 4.515, 6.244], [5.13, 5.876, 13.099], [3.749, 8.804, 8.681], [10.024, 2.492, 7.666], [2.183, 3.877, 6.113], [6.435, 3.452, 9.993], [4.959, 3.397, 8.059], [8.881, 2.167, 12.138], [8.889, 3.818, 12.187], [3.728, 3.622, 5.684], [8.817, 10.15, 6.38], [9.662, 0.844, 5.649], [1.021, 2.878, 5.518], [1.15, 9.013, 8.679], [6.098, 9.896, 14.367], [6.57, 6.249, 9.4], [2.187, 6.271, 8.171], [10.439, 4.206, 12.103], [5.129, 0.514, 13.747], [5.723, 0.973, 8.459], [9.287, 8.606, 10.118], [2.728, 0.074, 10.303], [6.803, 7.678, 8.531], [1.872, 5.429, 5.705], [10.202, 9.527, 9.163], [5.679, 7.827, 7.362], [2.712, 1.625, 12.471], [5.149, 3.364, 6.432], [10.038, 2.383, 6.038], [9.385, 9.998, 7.882], [8.171, 4.303, 7.86], [5.798, 0.552, 6.877], [4.356, 2.077, 10.406], [9.48, 3.697, 8.608], [8.848, 3.365, 5.498], [8.171, 4.155, 13.64], [4.233, 8.568, 7.167], [7.878, 9.269, 10.661], [9.157, 2.808, 9.886], [7.244, 10.468, 6.497], [8.555, 5.945, 5.728], [9.135, 7.288, 6.447], [2.264, 4.266, 13.245], [5.418, 2.417, 9.246], [8.223, 7.359, 7.806], [0.26, 7.228, 6.625], [1.817, 6.752, 6.66], [8.934, 8.699, 5.645], [9.147, 1.401, 10.706], [0.953, 1.379, 23.066], [5.141, 4.923, 19.38], [3.547, 3.13, 21.981], [10.467, 8.337, 19.348], [8.796, 6.63, 21.958], [3.763, 3.141, 19.81], [2.431, 4.878, 21.685], [2.428, 6.585, 15.938], [7.676, 4.88, 21.673], [2.561, 3.129, 18.001], [4.918, 3.134, 23.454], [7.36, 10.124, 23.491], [6.212, 1.378, 23.077], [9.089, 10.107, 19.73], [3.548, 6.631, 21.978], [7.782, 3.312, 18.044], [8.794, 10.129, 21.957], [2.105, 3.127, 23.502], [1.303, 4.841, 17.629], [1.118, 6.57, 19.541], [1.541, 10.047, 15.908], [6.213, 4.879, 23.074], [10.162, 3.129, 23.433], [0.957, 4.877, 23.068], [8.907, 1.58, 17.833], [10.392, 3.316, 15.625], [3.83, 6.637, 19.772], [4.958, 1.386, 21.496], [4.958, 8.38, 21.494], [7.361, 6.63, 23.489], [2.103, 6.63, 23.495], [1.084, 10.131, 19.354], [7.677, 8.379, 21.67], [10.205, 1.383, 21.476], [6.303, 6.731, 19.796], [9.02, 3.24, 19.791], [10.205, 8.383, 21.478], [6.222, 2.912, 19.19], [3.664, 1.304, 17.851], [6.214, 8.377, 23.073], [7.705, 6.682, 18.375], [7.361, 3.131, 23.491], [0.957, 8.38, 23.065], [6.268, 10.38, 18.99], [3.546, 10.133, 21.977], [4.917, 10.133, 23.449], [9.062, 4.974, 17.721], [2.102, 10.13, 23.498], [2.399, 10.09, 17.826], [9.092, 6.559, 19.877], [4.954, 1.303, 19.418], [3.796, 4.857, 17.907], [10.164, 6.631, 23.432], [4.917, 6.631, 23.454], [1.064, 3.109, 19.489], [5.202, 8.495, 19.277], [10.398, 6.171, 15.217], [2.595, 6.606, 18.062], [3.791, 0.743, 14.634], [10.48, 4.861, 19.315], [8.794, 3.13, 21.958], [10.328, 1.39, 19.325], [2.429, 1.382, 21.683], [10.205, 4.878, 21.48], [9.014, 10.236, 16.097], [2.432, 8.383, 21.684], [4.955, 4.884, 21.495], [1.09, 1.46, 17.596], [10.161, 10.135, 23.431], [7.676, 1.379, 21.679], [7.41, 3.364, 16.017], [10.353, 1.142, 15.924], [6.611, 8.247, 17.748], [9.134, 8.144, 17.889], [2.777, 3.255, 15.845], [1.01, 7.875, 15.585], [6.594, 3.472, 14.401], [0.379, 1.013, 14.064], [3.81, 10.096, 19.869], [6.611, 8.468, 13.483], [1.236, 8.209, 17.641], [7.669, 8.651, 12.104], [1.873, 8.528, 13.561], [1.509, 4.804, 15.466], [8.024, 9.871, 17.808], [3.526, 2.893, 14.048], [3.74, 8.455, 17.862], [5.686, 2.052, 13.705], [5.038, 4.521, 14.048], [1.99, 0.068, 13.906], [9.099, 4.68, 15.522], [6.567, 5.061, 17.929]]}, "structure_after_r2SCAN": {"cell_angstrom": [10.5, 10.5, 29.0], "elements": "O O O O O Si Si O O O O O O O Si O O Si O O O Si Si Si Si O O Si O O O Si O Si O O O O O O O Si O O O Si O Si O O Si Si O O Si O Si O O Si Si O O O Si O Si O O Si O Si Hf Hf Hf Hf Hf O O O O Hf O O Hf O Hf Hf Hf O O O O Hf O Hf O O O O O O O O O O O O O O O Hf Hf O Hf O Hf O O O Hf O Hf O O O O Hf O Hf O Hf Hf Hf O O O O O O O O O Hf O O O Sc Ga O O Ga O O O Sc Sc Sc O O O Sc Sc O", "tags": "11101111001111100001111010001011000001101101100001000001001011000110000121212121212221212211122211122221221121121221221211112211111121221221221111111111111111111111", "positions_angstrom": [[4.582, 0.002, 12.087], [2.588, 8.169, 10.888], [2.037, 4.558, 10.331], [6.349, 4.383, 5.98], [6.751, 8.857, 9.593], [2.381, 7.473, 12.324], [1.386, 4.79, 11.836], [3.776, 6.78, 12.801], [3.03, 7.819, 6.332], [0.044, 4.913, 8.71], [10.347, 0.419, 10.141], [8.184, 4.91, 10.947], [7.872, 0.363, 10.629], [5.634, 5.402, 11.58], [3.557, 0.984, 11.212], [4.617, 9.996, 6.501], [5.6, 1.878, 5.986], [1.66, 4.864, 8.767], [2.139, 3.711, 7.734], [1.237, 6.38, 12.058], [6.19, 6.785, 13.85], [6.664, 5.029, 10.383], [2.514, 9.133, 9.619], [7.954, 4.515, 6.244], [5.109, 5.884, 13.033], [3.749, 8.804, 8.681], [10.024, 2.492, 7.666], [2.183, 3.877, 6.113], [6.438, 3.441, 9.989], [4.959, 3.397, 8.059], [8.81, 2.194, 12.097], [8.852, 3.845, 12.008], [3.728, 3.622, 5.684], [8.817, 10.15, 6.38], [9.662, 0.844, 5.649], [1.021, 2.878, 5.518], [1.15, 9.013, 8.679], [5.999, 9.905, 14.285], [6.511, 6.237, 9.315], [2.187, 6.271, 8.171], [10.41, 4.197, 11.979], [5.024, 0.484, 13.619], [5.723, 0.973, 8.459], [9.302, 8.593, 10.12], [2.667, 0.129, 10.179], [6.803, 7.678, 8.531], [1.872, 5.429, 5.705], [10.202, 9.527, 9.163], [5.679, 7.827, 7.362], [2.639, 1.669, 12.329], [5.149, 3.364, 6.432], [10.038, 2.383, 6.038], [9.385, 9.998, 7.882], [8.171, 4.303, 7.86], [5.798, 0.552, 6.877], [4.344, 2.094, 10.37], [9.48, 3.697, 8.608], [8.848, 3.365, 5.498], [8.026, 4.245, 13.379], [4.233, 8.568, 7.167], [7.895, 9.239, 10.676], [9.165, 2.784, 9.872], [7.244, 10.468, 6.497], [8.555, 5.945, 5.728], [9.135, 7.288, 6.447], [2.217, 4.289, 13.13], [5.422, 2.415, 9.237], [8.223, 7.359, 7.806], [0.26, 7.228, 6.625], [1.817, 6.752, 6.66], [8.934, 8.699, 5.645], [9.137, 1.38, 10.709], [0.823, 1.381, 22.677], [5.013, 4.918, 18.988], [3.417, 3.131, 21.592], [10.312, 8.344, 18.969], [8.665, 6.631, 21.569], [3.636, 3.144, 19.437], [2.301, 4.88, 21.296], [2.261, 6.592, 15.603], [7.546, 4.882, 21.284], [2.408, 3.122, 17.692], [4.788, 3.135, 23.066], [7.23, 10.125, 23.102], [6.082, 1.38, 22.688], [8.945, 10.094, 19.335], [3.418, 6.633, 21.589], [7.659, 3.289, 17.718], [8.663, 10.131, 21.568], [1.974, 3.129, 23.113], [1.162, 4.844, 17.298], [0.982, 6.577, 19.187], [1.365, 10.079, 15.616], [6.082, 4.881, 22.686], [10.032, 3.131, 23.044], [0.827, 4.878, 22.679], [8.775, 1.551, 17.463], [10.266, 3.318, 15.272], [3.709, 6.66, 19.386], [4.827, 1.387, 21.107], [4.828, 8.381, 21.105], [7.231, 6.631, 23.1], [1.973, 6.631, 23.106], [0.945, 10.14, 19.006], [7.547, 8.38, 21.281], [10.074, 1.384, 21.087], [6.174, 6.734, 19.396], [8.888, 3.23, 19.418], [10.075, 8.385, 21.089], [6.083, 2.916, 18.836], [3.523, 1.312, 17.499], [6.084, 8.378, 22.684], [7.563, 6.681, 17.981], [7.23, 3.132, 23.102], [0.826, 8.382, 22.676], [6.131, 10.386, 18.581], [3.416, 10.134, 21.588], [4.786, 10.134, 23.06], [8.93, 4.958, 17.367], [1.972, 10.132, 23.11], [2.278, 10.106, 17.512], [8.951, 6.571, 19.484], [4.832, 1.302, 19.039], [3.657, 4.866, 17.544], [10.033, 6.632, 23.043], [4.787, 6.633, 23.065], [0.92, 3.116, 19.166], [5.064, 8.491, 18.876], [10.246, 6.176, 14.917], [2.456, 6.61, 17.712], [3.695, 0.749, 14.496], [10.35, 4.873, 18.956], [8.664, 3.132, 21.569], [10.19, 1.387, 18.956], [2.299, 1.383, 21.294], [10.075, 4.879, 21.091], [8.865, 10.22, 15.678], [2.302, 8.385, 21.296], [4.825, 4.886, 21.106], [0.944, 1.482, 17.259], [10.031, 10.137, 23.042], [7.546, 1.38, 21.291], [7.344, 3.254, 15.708], [10.205, 1.139, 15.569], [6.467, 8.242, 17.344], [9.003, 8.139, 17.478], [2.619, 3.234, 15.591], [0.82, 7.885, 15.298], [6.524, 3.418, 14.123], [0.266, 0.977, 13.718], [3.673, 10.093, 19.472], [6.622, 8.459, 13.51], [1.108, 8.224, 17.316], [7.677, 8.623, 12.119], [1.799, 8.516, 13.414], [1.374, 4.802, 15.163], [7.878, 9.874, 17.406], [3.475, 2.884, 13.886], [3.608, 8.461, 17.467], [5.588, 2.01, 13.464], [4.973, 4.497, 13.908], [1.903, 0.061, 13.681], [8.973, 4.691, 15.24], [6.444, 5.039, 17.544]]}, "run_times": ["melt and quench of 2 cells with the learned potential PET-MAD, 64 runs (164 atoms): 4,152 to 5,146 s each on 4 vCPUs (AMD EPYC).", "r²SCAN relaxation, 127 runs (164 atoms): 97 to 1,127 s each on 16 vCPUs (AMD EPYC, Intel Xeon).", "HSE06 single point, 4 runs (164 atoms): 407 to 981 s each on 16 vCPUs (AMD EPYC, Intel Xeon)."]}